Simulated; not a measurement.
{"formula": "CsSeO2Cl", "space_group": "P2_1/m", "property": "band gap", "method": {"name": "HSE06, without phonons or spin–orbit coupling, but for the values that name the coupling", "program": "dft", "known_error": "In our tests on 150 semiconductors to which it gave 1 to 4 eV, HSE06 missed the measured gap by 0.3 eV on average, and was up to about 1 eV too narrow in ionic ones."}, "notes": ["HSE06's band edges were sought on its k-mesh, at points where the ground state's bands lie at or near their edges, and where its own levels pointed to a narrower gap. So a place that symmetry doesn't fix is usually taken from those bands, and is only rough.", "Coordinates of k are in the reciprocal axes of the conventional cell."], "values": {"band_gap_eV": 3.23, "gap_type": "indirect, but nearly direct", "valence_top_at": "zone-boundary point k = (0.5, 0, −0.5)", "conduction_bottom_at": "zone-boundary point k = (0.5, 0, 0)", "least_direct_gap_eV": 3.26, "least_direct_gap_at": "near k = (0.5, 0, −0.39)", "band_gap_with_spin_orbit_eV": 3.23}, "structure": {"cell": {"a": 5.33, "b": 6.258, "c": 8.152, "beta": 99.07}, "sites": [["Cs", "2e", 0.2083, 0.25, 0.3184], ["Se", "2e", 0.3157, 0.25, 0.8066], ["Cl", "2e", 0.7917, 0.25, 0.9028], ["O", "4f", 0.2889, 0.0393, 0.6862]], "relaxed_in": "r²SCAN", "starting_structure": "a calculated one from the Open Quantum Materials Database"}, "ground_state": {"method": "r²SCAN", "program": "dft", "energy_above_hull_meV_per_atom": 0, "band_gap_eV": 2.48, "magnetic_order": "none"}, "notes_on_the_results": {"notes": ["Spin–orbit coupling doesn't change the gap in r²SCAN on this structure, and so is taken not to change HSE06's."]}, "run_times": {"this_property": ["HSE06 single point with band energies (10 atoms, 36 k-points, bands at 4 k-points): 18 s on 16 vCPUs (Intel Xeon).", "r²SCAN+SOC single point with band energies (10 atoms, 36 k-points, with a search for the band edges over many further k-points): 17 s on 16 vCPUs (Intel Xeon).", "Together these used 9.3 vCPU-minutes.", "Of these, the runs added for a study of the band edges with spin–orbit coupling (methods run: r²SCAN+SOC) used 4.5 vCPU-minutes.", "A calculation may also rest on runs that weren't added for it."]}}